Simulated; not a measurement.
{"material": "amorphous Si₅₆Ca₄₄ oxynitride with 31% N", "nominal_atomic_percent": {"Ca": 18.72, "N": 17.81, "O": 39.65, "Si": 23.82}, "how_its_cells_were_made": "The learned potential PET-MAD-S 1.6 cooled 6 melts of about 101 atoms (starting temperature 3700 to 4200 K) at 82 to 92 K/ps, with its pressure corrected to DFT's, to 45% of their starting temperature, and then to 300 K in a few ps. VASP, in r²SCAN+rVV10 without spin, then relaxed each glass's atoms and volume at 0 K. Springs kept the hot anions from pairing. So fast a quench leaves more disorder than a real glass has, and the composition may really crystallise or unmix.", "cell": "Number 1 of 6. One cell's values scatter about the glass's.", "atoms_in_the_cell": {"Ca": 19, "N": 18, "O": 40, "Si": 24}, "structure": {"method": "A learned potential's quench, last relaxed in r²SCAN+rVV10 by our DFT code.", "cubic_cell_side_angstrom": 10.936, "positions_angstrom": {"Ca": [[10.14, 0.24, 10.19], [6.68, 10.27, 10.55], [1.42, 5.22, 3.67], [4.52, 1.56, 8.53], [1.71, 3.0, 0.06], [3.76, 8.59, 8.59], [8.82, 6.39, 10.68], [2.41, 4.17, 7.29], [8.29, 4.02, 2.79], [6.01, 3.67, 10.66], [0.74, 8.27, 0.83], [5.39, 2.47, 5.83], [9.57, 0.78, 2.42], [7.56, 0.13, 5.25], [10.92, 9.52, 5.2], [4.72, 9.44, 2.52], [6.77, 7.99, 5.04], [9.15, 6.6, 6.96], [2.43, 1.65, 4.07]], "N": [[8.3, 10.63, 8.82], [2.43, 9.4, 2.49], [0.42, 7.81, 3.57], [4.57, 8.54, 6.42], [8.89, 4.36, 7.14], [1.83, 8.23, 6.83], [4.6, 2.06, 3.59], [9.1, 2.29, 9.21], [3.33, 4.44, 2.13], [5.32, 0.53, 1.33], [7.61, 1.84, 6.89], [2.97, 7.16, 4.44], [0.8, 0.8, 6.11], [10.24, 4.43, 9.65], [6.91, 5.98, 3.43], [7.27, 3.71, 4.92], [1.3, 9.15, 9.49], [6.63, 6.29, 0.5]], "O": [[0.2, 6.36, 0.07], [7.4, 1.4, 3.02], [0.28, 6.68, 8.42], [2.82, 10.81, 8.03], [10.13, 5.37, 3.11], [4.0, 6.14, 10.88], [8.8, 9.84, 3.61], [8.18, 3.96, 0.42], [9.22, 7.65, 2.03], [10.29, 2.38, 0.78], [2.5, 1.05, 1.58], [5.38, 0.28, 6.77], [5.61, 6.24, 8.84], [5.29, 8.45, 10.26], [10.28, 8.97, 7.52], [3.45, 10.68, 10.42], [3.15, 2.07, 6.74], [9.07, 7.22, 4.81], [0.67, 0.47, 3.38], [6.53, 1.57, 9.5], [9.66, 2.45, 5.25], [4.73, 7.03, 2.21], [0.28, 3.09, 7.43], [5.91, 3.34, 1.98], [7.95, 9.14, 6.53], [8.48, 10.05, 0.99], [3.64, 6.17, 6.99], [5.65, 10.01, 4.47], [1.24, 3.39, 5.06], [1.25, 1.1, 9.75], [8.42, 7.84, 8.89], [6.19, 5.93, 6.18], [3.2, 10.75, 5.42], [4.81, 4.55, 4.4], [3.91, 2.33, 10.67], [6.82, 8.43, 2.34], [0.3, 10.45, 1.06], [4.89, 3.98, 7.65], [2.21, 6.83, 1.92], [1.91, 4.75, 9.45]], "Si": [[3.86, 0.95, 0.59], [4.71, 10.1, 5.82], [3.19, 7.6, 6.03], [2.06, 7.93, 3.29], [5.45, 6.85, 10.39], [0.56, 5.6, 9.66], [2.37, 0.63, 6.63], [8.62, 9.2, 8.01], [1.46, 10.73, 2.14], [0.24, 2.38, 5.91], [5.89, 1.64, 2.52], [2.03, 10.67, 9.5], [6.37, 6.79, 2.1], [7.82, 1.32, 8.48], [9.84, 3.55, 8.24], [8.37, 9.06, 2.26], [8.32, 3.16, 6.09], [4.57, 3.67, 3.0], [9.93, 6.94, 3.46], [5.12, 5.57, 7.42], [0.76, 8.29, 8.09], [9.42, 3.23, 10.64], [6.36, 5.07, 4.72], [3.58, 6.02, 1.55]]}}, "density": {"method": "The volume that VASP's r²SCAN+rVV10 gave after the learned potential's quench.", "known_error": "It was 4% from the measured density (root mean square) in 45 oxide glasses and dense films.", "g_per_cm3": 2.95}, "thermal_conductivity": {"method": "Calculated by the harmonic theory of Allen and Feldman, in r²SCAN+rVV10 without spin, by our plane-wave PAW DFT code. That relaxed the cell's atoms again at its volume, to 0.003 eV/Å, and found its force constants by perturbation theory, at 500 eV and Γ. They were interpolated to 4×4×4 wavevectors, with the long-ranged forces of the Born charges. A mode's diffusivity sums its couplings to the others by the heat flux, and we gave that sum's delta function a Gaussian's standard deviation of 1.3 meV, which is four spacings of the lower half of the modes. The modes have Bose–Einstein statistics, and the structure is frozen at every temperature. Anharmonicity, the long free paths of sound waves, any electrons' heat and a film's interfaces are left out.", "known_error": "It usually reads low, and it failed its check on films. For about 55 bulk oxide glasses at room temperature, it gave a median 0.8 of the measured value, and 0.65 to 1.1 for eight in ten. About a quarter of those were measured as diffusivities, which we multiplied by our own heat capacities. For 19 oxide and nitride films the median was 0.8 too, but that range was 0.5 to 1.6, and it predicted the changes between one laboratory's films no better than assuming none. In–Zn and In–Ga–Zn oxides read 0.45 to 0.75, and no oxide of Hf or Zr could be checked. Other temperatures are nearly unchecked, and the cold values can be much lower still, as Si₃N₄'s was at 100 K.", "at_300_k_w_per_m_k": 0.899, "along_x_y_and_z_at_300_k_w_per_m_k": [0.924, 0.88, 0.893], "by_temperature_w_per_m_k": {"100 K": 0.458, "150 K": 0.636, "200 K": 0.755, "250 K": 0.839, "300 K": 0.899, "400 K": 0.979, "500 K": 1.03, "600 K": 1.06}}, "dielectric_response": {"method": "Perturbation theory in r²SCAN+rVV10 by our DFT code, on a shifted 2×2×2 mesh, with the ions' part from the harmonic modes at Γ. One soft mode can dominate that part in a cell.", "known_error": "These weren't themselves checked against measurements. In 356 oxide cells both constants were a median 2% above those of a method in VASP, whose static constant erred by about 25% against measured oxides. That one was 1.6 to 1.8 times too high for five of nine films with much La or Zr, and only 0.4 to 0.6 of the four highest measured constants, those of Nb₂O₅, SrTa₂O₆, LaLuO₃ and a bismuth borate.", "electronic_dielectric_constant": 3.16, "static_dielectric_constant": 10.4, "mean_born_charges_e": {"Ca": 2.39, "N": -2.26, "O": -1.94, "Si": 3.05}}, "run_times": ["r²SCAN+rVV10 relaxation, perturbation theory with a field and Allen–Feldman sums in our DFT code (101 atoms): 500 s on 16 vCPUs (AMD EPYC)."]}